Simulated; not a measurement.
{"formula": "K3CoBr6", "space_group": "P2_1/c", "property": "electric field gradients and quadrupole couplings", "method": {"name": "r²SCAN+U+rVV10 (U = 2.3 eV on Co)", "program": "dft", "known_error": "In our tests on 74 crystals, none a known magnet or with a U, 83 quadrupole couplings lay typically 10% from the measured ones, but small ones can be far off, and in four salts with nearly degenerate d orbitals Fe's Mössbauer splittings were mostly 1.6 to 3 times too large."}, "notes": ["The gradients are for atoms at rest. Vzz is the tensor's principal value of largest size. A coupling is the size of eQVzz/h, for the isotope's tabulated quadrupole moment Q (Stone, IAEA, INDC(NDS)-0833, 2021). A site's number counts its element's sites in the structure's order.", "The gradients are those of the magnetic state, whose order, uneven filling of the orbitals or slight distortion can give a site a gradient or an asymmetry that the structure's symmetry forbids. Where it makes a site's atoms differ, the largest is given. An NQR line leaves out the hyperfine field of that order, which would split it.", "The remaining notes are on the crystal's structure and ground state.", "In our tests on five chlorides and bromides, the gap in r²SCAN with a U was up to 1.5 eV too narrow.", "r²SCAN+U+rVV10 can choose the wrong magnetic order, or give one to a crystal that really has none."], "caution": "The crystal's structure or ground state is in some doubt; see the notes after the results.", "structure": {"cell": {"a": 7.284, "b": 8.049, "c": 12.928, "beta": 123.42}, "sites": [["K", "2a", 0, 0, 0], ["K", "4e", 0.2963, 0.0928, 0.7592], ["Co", "2d", 0.5, 0, 0.5], ["Br", "4e", 0.1669, 0.03, 0.2808], ["Br", "4e", 0.2618, 0.6586, 0.0531], ["Br", "4e", 0.405, 0.2219, 0.0587]], "relaxed_in": "r²SCAN+U+rVV10 (U = 2.3 eV on Co)", "starting_structure": "a guess, made by putting other elements into a known structure and scaling its cell"}, "values": {"sites": {"K1": {"Vzz_1e21_V_per_m2": 0.54, "asymmetry": 0.53, "isotope": "39K", "quadrupole_coupling_size_MHz": 0.792, "highest_NQR_line_MHz": 0.414}, "K2": {"Vzz_1e21_V_per_m2": -0.97, "asymmetry": 0.56, "isotope": "39K", "quadrupole_coupling_size_MHz": 1.41, "highest_NQR_line_MHz": 0.741}, "Co": {"Vzz_1e21_V_per_m2": 16.0, "asymmetry": 0.55, "isotope": "59Co", "quadrupole_coupling_size_MHz": 163, "highest_NQR_line_MHz": 33.8}, "Br1": {"Vzz_1e21_V_per_m2": 29.0, "asymmetry": 0.15, "Vzz_axis": "towards a neighbouring Co", "isotope": "79Br", "quadrupole_coupling_size_MHz": 216, "highest_NQR_line_MHz": 108}, "Br2": {"Vzz_1e21_V_per_m2": 29.3, "asymmetry": 0.06, "Vzz_axis": "towards a neighbouring Co", "isotope": "79Br", "quadrupole_coupling_size_MHz": 218, "highest_NQR_line_MHz": 109}, "Br3": {"Vzz_1e21_V_per_m2": 26.9, "asymmetry": 0.07, "Vzz_axis": "towards a neighbouring Co", "isotope": "79Br", "quadrupole_coupling_size_MHz": 201, "highest_NQR_line_MHz": 101}}}, "ground_state": {"method": "r²SCAN+U+rVV10", "program": "dft", "energy_above_hull_meV_per_atom": 106, "magnetic_order": "antiferromagnetic", "kind_of_order_is_decided_in_this_method": false}, "notes_on_the_results": {"notes": ["By Löwdin's projections, Br1's p orbital along the axis of Vzz holds 1.72 electrons, and the two across it 1.94 each on average; Br2's p orbital along the axis of Vzz holds 1.71 electrons, and the two across it 1.94 each on average; Br3's p orbital along the axis of Vzz holds 1.74 electrons, and the two across it 1.95 each on average. These counts move charge from anions to cations, so they compare only between sites with like neighbours, and to about 0.03 electron. In our tests such counts followed large changes of a gradient, but not always those of about 10%.", "The remaining notes are on the crystal's structure and ground state.", "The magnetic order is undecided, since the lowest states are too close to rank with confidence. The spins lie 7.3 Å or more apart and hardly couple, so they would be paramagnetic at all but the lowest temperatures.", "The electrons with a U may settle in several states, and this is the lowest that a search found in this cell."]}, "run_times": {"this_property": ["r²SCAN+U+rVV10 single point with electric field gradients (40 atoms, 36 k-points, spin-polarised): 58 s on 16 vCPUs (Intel Xeon).", "r²SCAN+U+rVV10 single point (40 atoms, 36 k-points, spin-polarised): 2.3 min on 16 vCPUs (Intel Xeon).", "Together these used 53 vCPU-minutes."]}}